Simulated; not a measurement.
{"series": "Crystals in Pnma with 4 Au, 4 Ca and 4 X in the primitive cell: Hall coefficients", "what_changes": "the element X, and at times its site or the structure's type", "about": "These values are gathered from the members' own records, and the series may have further members that aren't given here. A pair of members is compared in the methods that have both. The methods disagree on it if two put it in opposite orders, each by more than any stated margin, and it's otherwise too close to tell if one is within that margin. Signs are counted likewise. A percentage is null where the mean size is within the margin. Agreement between methods doesn't show that they're right.", "quantities": [{"quantity": "the mean weak-field Hall coefficient at 295 K, for equal mean free paths, in 1e-10 m³/C", "methods_and_checks": ["Plane-wave PAW DFT, on perfect crystals at zero pressure, some of which may really be disordered, or stable only at another pressure or temperature. The main method is r²SCAN. Every method takes the main one's 0 K lattice. The transport is semiclassical, and the scattering isn't calculated: all states are assumed to have equal paths. The mean is a third of the Hall tensor's trace, and is negative for electrons. Our Hall coefficients missed their lab check, which was fixed beforehand for equal paths. In 15 nonmagnetic compounds at room temperature, two of them silicides and none an aluminide, the main method's differed from the measured ones by a median 59%, with one sign wrong, and 5 of 14 elements' signs were wrong too. For equal times the compounds' differed by 57%, with no sign wrong. With the phonons' own scattering they differed by 39%, with no sign wrong, in the 14 that gave a value. Most of the measurements are of films or were read off figures, and three doubtful ones were left out. Other studies of three of our worst misses, which we looked for only afterwards, differ from those used by up to tenfold and lie nearer to ours, so these figures may overstate our errors up to twofold."], "members": [{"member": "CaAuAl (Pnma)", "note": "In HSE06 the program warned of a possible lower state, with a gap or unpaired spins, though true metals can get that warning too. None was searched for. In r²SCAN its bands' parts of the mean Hall coefficient for equal paths nearly cancel, so unequal scattering could change even its sign.", "r²SCAN": 0.027, "PBEsol": -0.494, "LAK": 0.107, "HSE06": -0.095, "r²SCAN with spin–orbit coupling": -0.54}, {"member": "CaAuGa (Pnma)", "note": "In HSE06 the program warned of a possible lower state, with a gap or unpaired spins, though true metals can get that warning too. None was searched for. The mean Hall coefficient's sign depends on the scattering: r²SCAN's for equal paths is the opposite of that for equal times, and so may be wrong.", "r²SCAN": -2.44, "PBEsol": -2.4, "LAK": -2.49, "HSE06": -2.72, "r²SCAN with spin–orbit coupling": -1.73}, {"member": "CaAuCd (Pnma)", "note": "In HSE06 the program warned of a possible lower state, with a gap or unpaired spins, though true metals can get that warning too. None was searched for. For a field along at least one axis, the Hall coefficient's sign depends on the scattering. In r²SCAN its bands' parts of the mean Hall coefficient for equal paths nearly cancel, so unequal scattering could change even its sign.", "r²SCAN": 0.775, "PBEsol": 0.84, "LAK": 0.828, "HSE06": 0.879, "r²SCAN with spin–orbit coupling": 1.18}, {"member": "CaAuIn (Pnma)", "r²SCAN": -2.71, "PBEsol": -1.98, "LAK": -2.77, "HSE06": -2.66, "r²SCAN with spin–orbit coupling": -4.21}], "agreement": {"margin": 0.05, "all methods": {"on_each_member's_sign": {"agree": 3, "disagree": 1}, "on_each_pair's_order": {"agree": 5, "disagree": 1}}, "PBEsol against r²SCAN": {"on_each_member's_sign": {"agree": 3, "disagree": 0, "too_close_to_tell": 1}, "on_each_pair's_order": {"agree": 5, "disagree": 1}, "mean_difference": 0.0785, "mean_absolute_difference_as_percent_of_the_mean_size": 22.8, "mean_absolute_difference_in_changes_between_members_as_percent_of_their_mean_size": 29.2}, "LAK against r²SCAN": {"on_each_member's_sign": {"agree": 3, "disagree": 0, "too_close_to_tell": 1}, "on_each_pair's_order": {"agree": 6, "disagree": 0}, "mean_difference": 0.00575, "mean_absolute_difference_as_percent_of_the_mean_size": 4.1, "mean_absolute_difference_in_changes_between_members_as_percent_of_their_mean_size": 4.0}, "HSE06 against r²SCAN": {"on_each_member's_sign": {"agree": 3, "disagree": 0, "too_close_to_tell": 1}, "on_each_pair's_order": {"agree": 5, "disagree": 1}, "mean_difference": -0.062, "mean_absolute_difference_as_percent_of_the_mean_size": 9.3, "mean_absolute_difference_in_changes_between_members_as_percent_of_their_mean_size": 10.2}, "r²SCAN with spin–orbit coupling against r²SCAN": {"on_each_member's_sign": {"agree": 3, "disagree": 0, "too_close_to_tell": 1}, "on_each_pair's_order": {"agree": 6, "disagree": 0}, "mean_difference": -0.238, "mean_absolute_difference_as_percent_of_the_mean_size": 53.5, "mean_absolute_difference_in_changes_between_members_as_percent_of_their_mean_size": 58.8}}}, {"quantity": "the mean weak-field Hall coefficient at 295 K, for equal relaxation times, in 1e-10 m³/C", "methods_and_checks": ["Plane-wave PAW DFT, on perfect crystals at zero pressure, some of which may really be disordered, or stable only at another pressure or temperature. The main method is r²SCAN. Every method takes the main one's 0 K lattice. The transport is semiclassical, and the scattering isn't calculated: all states are assumed to have equal times. The mean is a third of the Hall tensor's trace, and is negative for electrons. Our Hall coefficients missed their lab check, which was fixed beforehand for equal paths. In 15 nonmagnetic compounds at room temperature, two of them silicides and none an aluminide, the main method's differed from the measured ones by a median 59%, with one sign wrong, and 5 of 14 elements' signs were wrong too. For equal times the compounds' differed by 57%, with no sign wrong. With the phonons' own scattering they differed by 39%, with no sign wrong, in the 14 that gave a value. Most of the measurements are of films or were read off figures, and three doubtful ones were left out. Other studies of three of our worst misses, which we looked for only afterwards, differ from those used by up to tenfold and lie nearer to ours, so these figures may overstate our errors up to twofold."], "members": [{"member": "CaAuAl (Pnma)", "note": "In HSE06 the program warned of a possible lower state, with a gap or unpaired spins, though true metals can get that warning too. None was searched for. In r²SCAN its bands' parts of the mean Hall coefficient for equal paths nearly cancel, so unequal scattering could change even its sign.", "r²SCAN": 1.49, "PBEsol": 1.19, "LAK": 1.45, "HSE06": 0.943, "r²SCAN with spin–orbit coupling": 0.293}, {"member": "CaAuGa (Pnma)", "note": "In HSE06 the program warned of a possible lower state, with a gap or unpaired spins, though true metals can get that warning too. None was searched for. The mean Hall coefficient's sign depends on the scattering: r²SCAN's for equal paths is the opposite of that for equal times, and so may be wrong.", "r²SCAN": 0.86, "PBEsol": 0.304, "LAK": 1.23, "HSE06": 0.41, "r²SCAN with spin–orbit coupling": 0.389}, {"member": "CaAuCd (Pnma)", "note": "In HSE06 the program warned of a possible lower state, with a gap or unpaired spins, though true metals can get that warning too. None was searched for. For a field along at least one axis, the Hall coefficient's sign depends on the scattering. In r²SCAN its bands' parts of the mean Hall coefficient for equal paths nearly cancel, so unequal scattering could change even its sign.", "r²SCAN": 0.457, "PBEsol": 0.558, "LAK": 0.472, "HSE06": 0.548, "r²SCAN with spin–orbit coupling": 1.13}, {"member": "CaAuIn (Pnma)", "r²SCAN": -1.59, "PBEsol": -1.87, "LAK": -1.64, "HSE06": -1.73, "r²SCAN with spin–orbit coupling": -3.74}], "agreement": {"margin": 0.05, "all methods": {"on_each_member's_sign": {"agree": 4, "disagree": 0}, "on_each_pair's_order": {"agree": 3, "disagree": 3}}, "PBEsol against r²SCAN": {"on_each_member's_sign": {"agree": 4, "disagree": 0}, "on_each_pair's_order": {"agree": 5, "disagree": 1}, "mean_difference": -0.259, "mean_absolute_difference_as_percent_of_the_mean_size": 28.1, "mean_absolute_difference_in_changes_between_members_as_percent_of_their_mean_size": 20.6}, "LAK against r²SCAN": {"on_each_member's_sign": {"agree": 4, "disagree": 0}, "on_each_pair's_order": {"agree": 6, "disagree": 0}, "mean_difference": 0.0738, "mean_absolute_difference_as_percent_of_the_mean_size": 10.8, "mean_absolute_difference_in_changes_between_members_as_percent_of_their_mean_size": 13.6}, "HSE06 against r²SCAN": {"on_each_member's_sign": {"agree": 4, "disagree": 0}, "on_each_pair's_order": {"agree": 5, "disagree": 1}, "mean_difference": -0.261, "mean_absolute_difference_as_percent_of_the_mean_size": 27.9, "mean_absolute_difference_in_changes_between_members_as_percent_of_their_mean_size": 23.1}, "r²SCAN with spin–orbit coupling against r²SCAN": {"on_each_member's_sign": {"agree": 4, "disagree": 0}, "on_each_pair's_order": {"agree": 3, "disagree": 3}, "mean_difference": -0.786, "mean_absolute_difference_as_percent_of_the_mean_size": 102.1, "mean_absolute_difference_in_changes_between_members_as_percent_of_their_mean_size": 95.4}}}, {"quantity": "the transverse magnetoresistance at 295 K, in 10 T and for a path of 10 nm, in %", "methods_and_checks": ["Plane-wave PAW DFT, on perfect crystals at zero pressure, some of which may really be disordered, or stable only at another pressure or temperature. The main method is r²SCAN. Every method takes the main one's 0 K lattice. The transport is semiclassical, and the scattering isn't calculated: all states are assumed to have equal paths. It's a mean over three axes at right angles, and has no lab check."], "members": [{"member": "CaAuAl (Pnma)", "note": "In HSE06 the program warned of a possible lower state, with a gap or unpaired spins, though true metals can get that warning too. None was searched for.", "r²SCAN": 1.9, "PBEsol": 2.0, "LAK": 1.9, "HSE06": 1.8, "r²SCAN with spin–orbit coupling": 2.2}, {"member": "CaAuGa (Pnma)", "note": "In HSE06 the program warned of a possible lower state, with a gap or unpaired spins, though true metals can get that warning too. None was searched for.", "r²SCAN": 2.7, "PBEsol": 3.0, "LAK": 2.6, "HSE06": 2.6, "r²SCAN with spin–orbit coupling": 2.6}, {"member": "CaAuCd (Pnma)", "note": "In HSE06 the program warned of a possible lower state, with a gap or unpaired spins, though true metals can get that warning too. None was searched for.", "r²SCAN": 3.1, "PBEsol": 3.2, "LAK": 3.1, "HSE06": 3.4, "r²SCAN with spin–orbit coupling": 2.8}, {"member": "CaAuIn (Pnma)", "r²SCAN": 2.4, "PBEsol": 2.7, "LAK": 2.3, "HSE06": 2.5, "r²SCAN with spin–orbit coupling": 2.5}], "agreement": {"margin": 0.01, "all methods": {"on_each_member's_sign": {"agree": 4, "disagree": 0}, "on_each_pair's_order": {"agree": 6, "disagree": 0}}, "PBEsol against r²SCAN": {"on_each_member's_sign": {"agree": 4, "disagree": 0}, "on_each_pair's_order": {"agree": 6, "disagree": 0}, "mean_difference": 0.2, "mean_absolute_difference_as_percent_of_the_mean_size": 7.9, "mean_absolute_difference_in_changes_between_members_as_percent_of_their_mean_size": 20.5}, "LAK against r²SCAN": {"on_each_member's_sign": {"agree": 4, "disagree": 0}, "on_each_pair's_order": {"agree": 6, "disagree": 0}, "mean_difference": -0.05, "mean_absolute_difference_as_percent_of_the_mean_size": 2.0, "mean_absolute_difference_in_changes_between_members_as_percent_of_their_mean_size": 10.3}, "HSE06 against r²SCAN": {"on_each_member's_sign": {"agree": 4, "disagree": 0}, "on_each_pair's_order": {"agree": 6, "disagree": 0}, "mean_difference": 0.05, "mean_absolute_difference_as_percent_of_the_mean_size": 5.9, "mean_absolute_difference_in_changes_between_members_as_percent_of_their_mean_size": 35.9}, "r²SCAN with spin–orbit coupling against r²SCAN": {"on_each_member's_sign": {"agree": 4, "disagree": 0}, "on_each_pair's_order": {"agree": 6, "disagree": 0}, "mean_difference": 0.0, "mean_absolute_difference_as_percent_of_the_mean_size": 7.9, "mean_absolute_difference_in_changes_between_members_as_percent_of_their_mean_size": 51.3}}}]}